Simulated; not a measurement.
{"formula": "Ga2TeSe2", "space_group": "I4_1md", "property": "Bader charges", "method": {"name": "r²SCAN+rVV10, with Bader's analysis of the density", "program": "our DFT code", "known_error": "In our tests on over 100 crystals, our DFT code's and VASP's mean charges of an element differed by 0.01 e in the median, and by about 0.3 e at most, in perchlorates, where our DFT code's match a calculation with all the electrons."}, "notes": ["A Bader charge is not an oxidation state: in a salt it's usually smaller, and in an alloy it also counts how the atoms share the space.", "Our own script averages the atoms' charges, and gives any maximum of the density on a bond between two like atoms of a non-metal or metalloid to those atoms.", "The values leave out spin–orbit coupling.", "The remaining notes are on the crystal's structure and ground state.", "The gap in r²SCAN+rVV10 is typically 20 to 30% too narrow, by our tests.", "With spin–orbit coupling a gap in r²SCAN+rVV10 is usually too narrow, so it needn't be nearer the real one than the gap without."], "values": {"mean_charges_e": {"Ga": 0.94, "Te": -0.46, "Se": -0.71}, "mean_basin_volumes_Å3": {"Ga": 15.3, "Te": 47.0, "Se": 31.9}}, "structure": {"cell": {"a": 7.279, "c": 10.676}, "sites": [["Ga", "8b", 0, 0.2252, 0], ["Te", "4a", 0, 0, 0.5994], ["Se", "8b", 0, 0.2496, 0.2255]], "relaxed_in": "r²SCAN+rVV10", "starting_structure": "a calculated one from the Materials Project"}, "ground_state": {"method": "r²SCAN+rVV10", "program": "our DFT code", "energy_above_hull_meV_per_atom": 0, "magnetic_order": "none"}, "run_times": {"this_property": ["Our DFT code, r²SCAN+rVV10 single point with Bader charges (10 atoms, 5×5×5 k-mesh): 45 s on 4 vCPUs (AMD EPYC)."]}}